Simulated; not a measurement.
{"formula": "LaTiGe", "space_group": "P4/nmm", "property": "phonon-limited electrical resistivity", "method": {"name": "An attempt at harmonic phonons and their coupling to the electrons by linear response in r²SCAN, without spin–orbit coupling, and then at the Boltzmann equation, whose result our own script scales to the converged plasma energy", "program": "dft", "known_error": "In our tests, several metals that have been made had an imaginary phonon in PBEsol, and of the 48 that didn't, three had one in r²SCAN."}, "notes": ["Spin fluctuations are left out, and if they are strong here they would add to the resistivity.", "The remaining notes are on the crystal's structure and ground state.", "r²SCAN can give a metal moments that are too large, or that the real one lacks, and can choose the wrong order."], "caution": "The crystal's structure or ground state is in some doubt; see the notes after the results.", "structure": {"origin_choice": 2, "cell": {"a": 4.154, "c": 8.293}, "sites": [["La", "2c", 0.25, 0.25, 0.3486], ["Ti", "2a", 0.75, 0.25, 0], ["Ge", "2c", 0.25, 0.25, 0.7882]], "relaxed_in": "r²SCAN", "starting_structure": "a calculated one from the Materials Project"}, "values": {"resistivity_300K_microohm_cm": null}, "ground_state": {"method": "r²SCAN", "program": "dft", "energy_above_hull_meV_per_atom": 6, "magnetic_order": "antiferromagnetic"}, "notes_on_the_results": {"notes": ["No value is given. The ground state has moments, which a run in PBEsol didn't keep, and this calculation is of the crystal without them.", "Its phonons are real at the calculated wavevectors but come out imaginary between them, as they do in a crystal that is nearly unstable, or on a mesh that is too coarse. One such is 0.4i meV, which may be a real instability or the interpolation's fault. There were 3 runs, in which the phonons' mesh, the k-points and the Fermi surface's mesh stood for supercells of the following widths. At 12, 35 and 116 Å, some phonons came out imaginary between the calculated wavevectors, and λ was 0.69. At 15, 45 and 119 Å, some phonons came out imaginary between the calculated wavevectors, and λ was 0.82. At 17, 33 and 117 Å, some phonons came out imaginary between the calculated wavevectors. No larger mesh was tried, by our limits on a calculation's memory and time. The last run that gave numbers is the one at 15, 45 and 119 Å. The run for the linear response has 2.7 times as many states at the Fermi level as the ground state's, so its coupling could be that of another state. Relaxed again, its volume is 2.3% smaller and its cell's proportions change by 4%. The run's numbers follow all the same. They may be far off.", "The DFT code relaxed the crystal again in r²SCAN, where its volume is 2.3% smaller and its cell's proportions change by 4%. Linear response gave its harmonic phonons and their coupling to the electrons, on a mesh that stands for a supercell 15 Å wide. The electrons' smearing of 0.4 eV, with which the phonons were calculated, can hide a weak charge-density wave. For the sums over the Fermi surface, the phonons and their coupling were interpolated onto a much denser mesh.", "By the Boltzmann equation, phonons give a perfect crystal 124 μΩ cm at 300 K, as the inverse of its mean conductivity. It is 124 in the plane of a and b, and 125 along c.", "Carriers, in r²SCAN: a plasma energy of 2.71 eV, 1.37 states per eV per atom at the Fermi level, and a root mean square speed of 0.22 × 10⁶ m/s. The plasma energy is a root mean square over directions. It is 2.65 in the plane of a and b, and 2.84 along c. The density of states is averaged over much less than 0.1 eV, and a mean over that range differs from it.", "Scattering: λ = 0.82, and λ_tr = 0.85 with each collision counted by how much it turns the current. Half of λ_tr comes from phonons under 10.6 meV. The lifetime, by Drude's formula, is 5.34 fs.", "In μΩ cm, the resistivity is 1207 λ_tr over the square of the plasma energy in eV, times 0.97 for how fully 300 K excites the phonons, and times 0.92 for the rest: the current favours the states that scatter least, and the bands change within kT of the Fermi level. With only the temperature and the phonons' excitation changed, as in Ziman's formula, it rises by 0.352% per K at 300 K, and falls to 23.6 μΩ cm at 77 K, where that formula errs high. Half of the resistivity at 77 K comes from phonons under 9.0 meV.", "The mean free path, weighted by the current, is 1.59 nm. That is so short that a real crystal's resistivity would begin to saturate, below this value. A square wire 8 nm wide along c, the best of three directions at right angles, would have 136 μΩ cm, if its walls scatter every electron diffusely. Wires in other directions may differ: in our two tests on cubic metals, they gave up to 7% more in NiAl, and about twice as much in ReO₃.", "By Drude's formula, the resistivity is scaled from the plasma energy on the Fermi surface's mesh to the converged one. The mean free path isn't scaled, and its change with the mesh isn't given. With an eighth of the points on the mesh for the Fermi surface, the resistivity comes out 2% higher, and the wire's differs by 2%. The density of states on the mesh for the Fermi surface is 4% above the converged one, so λ is probably about as much too high. The figure that is given for the states at the Fermi level is the converged one, and not the mesh's. These numbers are from the run at 15, 45 and 119 Å. The usual correction of the interpolated phonons, from a finer mesh of k-points, couldn't be had, so they are interpolated plainly, which can put λ a fifth or more off.", "The remaining notes are on the crystal's structure and ground state.", "In its magnetic order, a distortion shifts atoms by up to 0.04 Å, which is averaged out in the structure that is given."]}, "run_times": {"this_property": ["r²SCAN single point, 2 runs (6 atoms): 4 s (64 k-points) and 10 s (600 k-points) on 4 vCPUs (AMD EPYC).", "r²SCAN relaxation (6 atoms, 294 k-points, 5 steps): 14 s on 4 vCPUs (AMD EPYC).", "r²SCAN DFPT electron–phonon coupling with its ground state, Boltzmann resistivity and Eliashberg equations (6 atoms, 216 k-points, 8-point q-mesh, 8,000-point fine k- and q-mesh): 24 min on 16 vCPUs (AMD EPYC).", "r²SCAN DFPT electron–phonon coupling with its ground state, Boltzmann resistivity and Eliashberg equations (6 atoms, 486 k-points, 18-point q-mesh, 9,216-point fine k- and q-mesh): 19 min on 60 vCPUs (Intel Xeon).", "r²SCAN DFPT electron–phonon coupling with its ground state, Boltzmann resistivity and Eliashberg equations, completed despite an imaginary phonon (6 atoms, 256 k-points, 32-point q-mesh, 10,976-point fine k- and q-mesh): 14 min on 60 vCPUs (Intel Xeon).", "Together these used 39 vCPU-hours."]}}